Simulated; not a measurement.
{"formula": "IrPS", "space_group": "P2_13", "property": "point defect", "of": {"defect": "F on S's site"}, "method": {"name": "r²SCAN supercell at one k-point, searched from several starting structures in PBEsol, corrected for its size, and set against HSE06's band edges", "program": "VASP 6.6.1, with our DFT code for the band edges and the permittivity, and pydefect 0.10.1 for the correction"}, "notes": ["F₂ is taken as no richer than at 1000 K and 1 bar, and all else is at 0 K.", "The remaining notes are on the crystal's structure and ground state.", "The gap in r²SCAN is typically 20 to 30% too narrow, by our tests."], "structure": {"cell": {"a": 5.667}, "sites": [["Ir", "4a", 0.2562, 0.2562, 0.2562], ["P", "4a", 0.8616, 0.8616, 0.8616], ["S", "4a", 0.64, 0.64, 0.64]], "relaxed_in": "r²SCAN", "starting_structure": "a calculated one from the Materials Project"}, "values": {"host_band_gap_eV": 2.71, "stable_charges": [1, 0, -1], "transition_levels": [{"charges": "+1/0", "above_valence_band_eV": 1.97, "below_conduction_band_eV": 0.74}, {"charges": "0/-1", "above_valence_band_eV": 2.28, "below_conduction_band_eV": 0.44}], "formation_energy_with_fermi_level_at_valence_band_top_eV": {"+1": 0.56, "0": 2.53, "-1": 4.8, "-2": 7.73, "-3": 11.02}, "formation_energy_with_fermi_level_in_mid_gap_eV": 1.91, "growth_for_these_energies": {"favours_the_defect": "most", "chemical_potentials_from_elements_at_0_K_eV": {"F": -3.12, "S": -1.31}, "in_equilibrium_with": ["solid IrP₂ from the Materials Project", "solid PF₅ from the Materials Project", "solid Ir₂P from the Materials Project"]}, "unpaired_electrons": {"+1": 0, "0": 1, "-1": 0}, "capture_of_a_carrier": {"charge_before": 0, "captures": "hole", "zero_phonon_line_eV": 1.97, "relaxation_energy_eV": 0.03, "mean_phonon_energy_meV": null, "huang_rhys_factor": null, "classical_barrier_to_nonradiative_capture_eV": null, "emission_peak_if_radiative_eV": 1.94, "emission_width_at_300_K_eV": 0.09}}, "ground_state": {"method": "r²SCAN", "program": "our DFT code", "energy_above_hull_meV_per_atom": 14, "magnetic_order": "none"}, "notes_on_the_results": {"notes": ["Charges from +1 to −3 were calculated, in a supercell of 48 atoms whose images lie 9.8 Å apart. There, at one mean-value k-point, away from Γ, VASP relaxed 20 defect structures with PBEsol, and then, with r²SCAN, the best at each charge that the defect held. A relaxation stops, often at its first step in the second functional, once it is predicted to gain under 4 meV more in the first or 8 meV in the second, and that gain is counted. One that runs out of steps may have up to 50 meV left. The size correction (after Kumagai and Oba) uses a static permittivity of 15.6.", "Aligned by the mean electrostatic potential, HSE06's valence-band top lies 0.39 eV below r²SCAN's, and its conduction-band bottom 0.19 eV above r²SCAN's, whose gap is 2.13 eV with the supercell's settings. These values leave out spin–orbit coupling, which narrows the ground state's gap by 0.06 eV. Unless it is said below, a deep level stays put while those edges move, so its depth changes by that edge's shift.", "At a charge of +1, it has 1 P at 2.19 Å and 3 Ir at 2.45 to 2.49 Å, where S had 1 P at 2.18 Å and 3 Ir at 2.41 Å. At a charge of 0, with one unpaired electron and 41% of the atoms' spin on three Ir, it has 1 P at 1.82 Å and 2 Ir at 2.53 to 2.57 Å, where S had 1 P at 2.18 Å and 3 Ir at 2.41 Å (of which 1 Ir is now 2.66 Å away), and lies 0.4 Å off the site. At a charge of −1, it has 1 P at 1.75 Å and 1 Ir at 2.58 Å, where S had 1 P at 2.18 Å and 3 Ir at 2.41 Å (of which 2 Ir are now 2.64 Å away), and lies 0.4 Å off the site.", "At a charge of −3 it or the atoms near it can rearrange, but the best such structure that was found misses being stable by 0.80 eV where it comes nearest: it has 3 Ir at 2.27 to 2.49 Å and 1 P at 2.62 Å, where S had 1 P at 2.18 Å and 3 Ir at 2.41 Å, and lies 0.5 Å off the site.", "At a charge of 0 the defect can capture a hole from the valence-band top, which frees 1.97 eV. The atoms then move, by 1.7 amu^½ Å in mass-weighted distance, and give 0.03 eV to phonons, so the emission peaks at 1.94 eV. They relax too little within the cell for the phonons' energy to be told from noise, but by a classical estimate the band is 0.09 eV wide at half its height at 300 K. The two states' parabolas cross 33.5 eV up, which is the classical barrier to capture without light. Any error in HSE06's gap passes into these energies. With so little relaxation the barrier can't be told from noise either. In our tests in GaN, this method's emission peaks were 0.15 to 0.9 eV too low.", "At a charge of −2, where it isn't stable, the last carriers may be the band's own, which only so small a cell holds near the defect. The size correction reaches 1.5 eV, so the energy at a charge of −3 is less sure. Only the nearest neighbours are listed, so longer bonds may be left out. In such a compound of Ir, HSE06's gap may be too wide as well as too narrow, and the levels' depths err with it. The edges' error also passes into the formation energies of charged states, and of those with a shallow or localised carrier.", "The remaining notes are on the crystal's structure and ground state.", "The crystal lies 14 meV per atom above another structure of this formula, one built by analogy with a form of IrSbS, in space group Pca2_1."], "on_the_method": {"known_error": "Twenty donors' levels were 0.15 eV from measured ones on average, but the seven deeper than 0.1 eV were 0.4 off and the worst 1.4; formation energies were 0.5 eV off for Schottky and Frenkel pairs, nearly all in halides, and a like calculation of neutral oxygen vacancies was 0.8 eV off."}}, "run_times": {"this_property": ["Our DFT code, r²SCAN single point (12 atoms, 54 k-points): 9 s on 4 vCPUs (Intel Xeon).", "Our DFT code, HSE06 single point with band energies (12 atoms, 54 k-points, bands at 5 k-points): 49 s on 16 vCPUs (AMD EPYC).", "Our DFT code, r²SCAN single point with band energies (12 atoms, 5×5×5 k-mesh, bands at 4 k-points): 8 s on 4 vCPUs (Intel Xeon).", "Our DFT code, r²SCAN DFPT Γ-point phonons, permittivity and Born charges with their ground state (12 atoms, 5×5×5 k-mesh, further k-points of its own for the field's response): 25 s on 16 vCPUs (AMD EPYC).", "pydefect, finite-size charge corrections, 24 runs: 2 s each on 4 vCPUs, summing to 48 s.", "Its runs, timed or not, include those on the perfect crystal, and any on an element, but not those behind its hull of competing phases."]}}